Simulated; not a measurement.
{"material": "amorphous SiO₂/largely crystalline HfO₂ with an oxide layer of 75% Sr and 25% Eu", "family": "dipole layers between amorphous silica and largely crystalline hafnia", "design": {"dopant": "Eu", "codopant": "Sr", "share": 75}, "added_cations_1e14_per_cm2": {"Eu": 1.81, "Sr": 5.44}, "method": "Learned potentials made this structure. NEP89 quenched the two films, and PET-MAD relaxed them, and then, with every mass set to 25 u, melted the middle of the stack at 5000 K, held it at 3200 K for 4.5 ps, cooled it to 1400 K in 9 ps and then to 100 K, and relaxed it. r²SCAN in VASP at 420 eV (PAW, Γ point, dipole correction) then relaxed it for up to 12 steps, towards 0.12 eV/Å. Atoms tagged 0 stayed where the potentials put them, and those tagged 2 moved as one body. A threshold shift is the vacuum step of a blank, which is the same stack with a layer of HfO₂, less this stack's. The learned potential is poor for open 4f shells, so it melted Y in place of Eu, and only the DFT relaxation tells the two apart. There Eu is trivalent, with its 4f electrons held in the core, so their levels are left out of the gap. Our DFT code has no PAW file of Eu, Gd or Yb with 4f in the core, so VASP calculated these cells. The undoped ones are our DFT code's.", "check_against_measurements": "This method missed its check: for six elements, differences between mean shifts were 0.32 V off, where 0.25 was allowed and predicting no change gives 0.44. That supports a large change's direction, and not its size. The other quantities are unchecked. No measured shift was compared for Eu. Measured with Sr alone, in other stacks: the most negative of five caps of unknown dose (Kirsch et al., Applied Physics Letters, 2008), whose shifts were 0.25 to 0.6 V in size (Sivasubramani et al., VLSI Symposium 2007).", "limits": "There is no silicon channel, gate metal or fixed charge, and the layer was put at the interface by hand. The potentials have no explicit long-range electrostatics. PET-MAD's energies favour large dipoles more than r²SCAN's do, so it probably exaggerates differences between layers. The slab's free faces can set its gap. The melt's height is fixed by an assumed volume for each oxide, which the added thickness mostly repeats.", "note": "This is one small glass. Its step scatters from glass to glass by 0.6 to 1.2 V, depending on the layer, so only the mean of many is a prediction. A state's shares are of its weight inside VASP's PAW spheres, and another division would give other shares.", "zero_of_the_shifts": "The blank only adds HfO₂ to HfO₂, which should shift nothing, yet its vacuum step lies 0.26 ± 0.05 V from that of the stack with no layer, for an unknown cause. So the zero of these shifts is unsure by about that much, and those from the blank were mostly more negative than the measured ones.", "threshold_shift_of_all_cells_V": {"mean": -1.008, "standard_error": 0.083, "cells": 128, "mean_from_the_stack_with_no_layer": -0.743}, "r2SCAN": {"vacuum_step_hafnia_less_silica_eV": -1.255, "slab_gap_eV": 4.104, "highest_filled_state_shares": {"O": 0.98, "Si": 0.01, "Hf": 0.0, "Sr": 0.01, "Eu": 0.0}, "lowest_empty_state_shares": {"O": 0.15, "Si": 0.0, "Hf": 0.76, "Sr": 0.01, "Eu": 0.08}, "threshold_shift_V": -0.689, "largest_force_left_eV_per_angstrom": 0.11, "dopants": {"Eu": {"effective_coordination_number": 4.98, "oxygen_bond_angstrom": 2.313, "share_of_its_oxygens_on_Si": 0.2, "share_of_its_oxygens_on_Hf": 1.0}, "Sr": {"effective_coordination_number": 5.3, "oxygen_bond_angstrom": 2.582, "share_of_its_oxygens_on_Si": 0.5, "share_of_its_oxygens_on_Hf": 0.6}}, "Si_O_Si_bridges": 42, "oxygens_on_one_Si": 12, "O_O_bonds": 0}, "structure_from_the_learned_potentials": {"cell_angstrom": [10.5, 10.5, 29.0], "elements": "O O O O O Si Si O Si Si Si Si O O O O O O Si O O O Si O Si Si O Si Si O O O O O O Si O O O O Si O O O O Si Si Si O O O Si Si Si O O O O O O O Si O O O Si O O Si Si O O Hf Hf O Hf Hf O Hf O O O O O Hf O O O O Hf O O Hf Hf Hf Hf Hf O Hf O O Hf Hf O O O O O O O O Hf O O Hf O Hf O O O O O Hf O O Hf O O O O O Hf O O O O Hf O Hf O O O Hf O O O O O Sr O Sr O O Sr Sr Eu Sr Eu O Sr O", "tags": "11100010101011010011110001001100010111001110101101010011110111000111000021212112221112111112212111112221211122222222222121111112212221112112122211111111111111111", "positions_angstrom": [[6.974, 0.606, 9.304], [1.151, 7.854, 9.564], [9.33, 10.02, 12.994], [3.056, 2.138, 5.182], [9.836, 2.84, 7.474], [6.588, 8.017, 8.431], [9.04, 5.68, 11.962], [6.633, 6.939, 7.227], [2.724, 8.222, 9.264], [5.746, 5.693, 6.739], [4.224, 2.747, 10.935], [9.728, 3.36, 5.92], [9.113, 9.989, 10.366], [5.719, 0.329, 14.053], [7.892, 8.933, 8.277], [1.287, 3.264, 11.725], [4.562, 0.267, 6.349], [6.863, 2.815, 7.414], [6.589, 7.652, 11.6], [7.93, 1.378, 11.772], [9.133, 2.345, 13.821], [6.398, 7.514, 9.969], [1.737, 2.535, 6.015], [1.404, 1.349, 7.092], [3.181, 6.99, 6.595], [0.651, 6.335, 9.85], [0.522, 5.616, 8.424], [4.098, 9.515, 7.216], [0.456, 10.42, 13.165], [2.981, 1.856, 10.349], [2.936, 9.624, 8.367], [5.341, 8.984, 8.105], [10.031, 4.957, 6.045], [1.067, 0.629, 11.833], [1.696, 6.51, 6.193], [1.42, 1.871, 10.878], [7.044, 9.257, 11.831], [3.495, 8.46, 10.623], [3.284, 7.019, 8.229], [5.412, 4.876, 8.1], [5.438, 1.826, 13.662], [0.497, 1.818, 9.581], [5.337, 7.304, 12.5], [1.871, 3.975, 6.784], [3.771, 4.189, 11.469], [6.883, 3.196, 5.82], [2.225, 4.582, 11.956], [8.808, 2.563, 15.4], [3.531, 8.483, 6.093], [2.432, 5.122, 13.436], [0.426, 2.668, 5.06], [8.329, 10.296, 11.731], [5.512, 3.273, 8.215], [0.095, 1.511, 8.047], [9.722, 6.118, 10.558], [8.573, 4.105, 11.918], [1.762, 5.746, 10.914], [9.996, 6.056, 13.202], [6.562, 4.777, 5.69], [4.699, 1.788, 12.153], [6.603, 2.997, 13.262], [8.297, 10.335, 8.958], [9.449, 0.382, 7.949], [4.343, 6.039, 6.014], [8.344, 2.953, 5.212], [8.088, 2.732, 12.644], [5.346, 2.852, 9.785], [7.753, 6.648, 12.117], [0.892, 5.282, 6.885], [4.426, 1.811, 5.973], [4.299, 2.592, 7.396], [5.72, 2.302, 5.124], [7.422, 1.857, 23.51], [0.472, 8.957, 19.738], [2.17, 0.714, 23.93], [0.776, 5.94, 19.111], [3.922, 1.864, 23.51], [8.423, 1.81, 19.554], [0.756, 0.294, 16.452], [2.166, 5.967, 23.938], [0.419, 3.117, 21.931], [9.17, 8.407, 23.879], [6.141, 4.829, 15.93], [0.865, 7.934, 17.922], [3.876, 8.058, 19.866], [5.674, 0.714, 23.933], [8.541, 6.997, 15.65], [4.194, 3.279, 17.929], [10.341, 10.309, 18.304], [7.561, 8.232, 19.76], [9.639, 7.35, 19.535], [0.417, 5.643, 22.123], [3.917, 7.117, 23.508], [2.664, 7.64, 16.672], [9.17, 9.775, 22.401], [9.365, 7.826, 17.36], [7.606, 3.548, 19.861], [2.353, 5.733, 17.714], [10.128, 7.731, 14.378], [9.297, 4.47, 20.225], [9.167, 5.965, 23.94], [0.419, 1.86, 23.511], [5.671, 9.778, 22.405], [5.73, 9.101, 20.18], [5.669, 5.97, 23.937], [1.956, 7.295, 20.069], [7.232, 3.617, 17.888], [2.326, 9.906, 20.106], [7.422, 0.392, 22.112], [5.669, 3.156, 23.885], [9.17, 3.152, 23.893], [2.169, 9.781, 22.401], [2.166, 8.408, 23.874], [0.418, 8.369, 21.921], [7.42, 7.114, 23.51], [0.418, 0.396, 22.115], [9.169, 4.524, 22.418], [7.429, 3.115, 21.932], [5.666, 8.41, 23.88], [4.647, 6.385, 19.335], [3.92, 8.369, 21.921], [2.454, 9.724, 16.378], [5.631, 2.893, 16.599], [5.677, 4.172, 20.301], [1.125, 7.018, 15.336], [7.854, 5.318, 16.824], [0.967, 8.88, 13.277], [7.424, 8.364, 21.923], [3.918, 5.642, 22.124], [4.001, 7.379, 15.263], [3.923, 0.395, 22.117], [5.669, 4.53, 22.415], [2.171, 3.155, 23.885], [9.036, 9.582, 20.362], [7.784, 9.137, 17.912], [1.817, 1.564, 17.626], [0.418, 7.116, 23.507], [4.636, 2.699, 14.796], [3.896, 4.596, 19.345], [9.168, 0.709, 23.931], [7.532, 6.686, 18.29], [7.421, 5.641, 22.124], [2.166, 4.528, 22.414], [3.921, 3.117, 21.928], [1.996, 4.444, 20.096], [0.817, 0.762, 14.459], [9.035, 4.138, 15.607], [7.363, 1.96, 15.802], [0.997, 4.622, 15.663], [9.974, 5.68, 17.522], [5.021, 5.26, 13.917], [9.733, 1.776, 16.478], [5.56, 0.904, 17.352], [5.053, 10.346, 10.392], [0.387, 2.146, 19.687], [3.53, 0.401, 18.104], [2.966, 7.653, 12.865], [8.059, 0.789, 17.77], [9.914, 9.181, 15.859], [5.675, 9.193, 15.793], [3.998, 8.67, 17.966]]}, "structure_after_r2SCAN": {"cell_angstrom": [10.5, 10.5, 29.0], "elements": "O O O O O Si Si O Si Si Si Si O O O O O O Si O O O Si O Si Si O Si Si O O O O O O Si O O O O Si O O O O Si Si Si O O O Si Si Si O O O O O O O Si O O O Si O O Si Si O O Hf Hf O Hf Hf O Hf O O O O O Hf O O O O Hf O O Hf Hf Hf Hf Hf O Hf O O Hf Hf O O O O O O O O Hf O O Hf O Hf O O O O O Hf O O Hf O O O O O Hf O O O O Hf O Hf O O O Hf O O O O O Sr O Sr O O Sr Sr Eu Sr Eu O Sr O", "tags": "11100010101011010011110001001100010111001110101101010011110111000111000021212112221112111112212111112221211122222222222121111112212221112112122211111111111111111", "positions_angstrom": [[6.994, 0.57, 9.367], [1.148, 7.893, 9.519], [9.435, 10.097, 12.99], [3.056, 2.138, 5.182], [9.836, 2.84, 7.474], [6.588, 8.017, 8.431], [9.067, 5.743, 11.897], [6.633, 6.939, 7.227], [2.73, 8.229, 9.261], [5.746, 5.693, 6.739], [4.262, 2.799, 10.913], [9.728, 3.36, 5.92], [9.189, 9.979, 10.345], [5.882, 0.454, 13.994], [7.892, 8.933, 8.277], [1.353, 3.281, 11.691], [4.562, 0.267, 6.349], [6.863, 2.815, 7.414], [6.642, 7.69, 11.606], [8.058, 1.419, 11.72], [9.294, 2.438, 13.725], [6.412, 7.556, 9.983], [1.737, 2.535, 6.015], [1.404, 1.349, 7.092], [3.181, 6.99, 6.595], [0.624, 6.391, 9.822], [0.522, 5.616, 8.424], [4.098, 9.515, 7.216], [0.562, 10.478, 13.114], [3.053, 1.853, 10.334], [2.936, 9.624, 8.367], [5.341, 8.984, 8.105], [10.031, 4.957, 6.045], [1.132, 0.637, 11.75], [1.696, 6.51, 6.193], [1.483, 1.898, 10.834], [7.19, 9.252, 11.854], [3.498, 8.456, 10.623], [3.284, 7.019, 8.229], [5.412, 4.876, 8.1], [5.575, 1.958, 13.639], [0.539, 1.865, 9.554], [5.376, 7.484, 12.529], [1.871, 3.975, 6.784], [3.777, 4.272, 11.321], [6.883, 3.196, 5.82], [2.259, 4.622, 11.908], [9.024, 2.683, 15.305], [3.531, 8.483, 6.093], [2.534, 5.13, 13.392], [0.426, 2.668, 5.06], [8.437, 10.332, 11.718], [5.512, 3.273, 8.215], [0.095, 1.511, 8.047], [9.663, 6.27, 10.485], [8.739, 4.141, 11.812], [1.696, 5.787, 10.916], [10.033, 6.215, 13.092], [6.562, 4.777, 5.69], [4.734, 1.926, 12.19], [6.746, 3.089, 13.169], [8.321, 10.316, 8.971], [9.449, 0.382, 7.949], [4.343, 6.039, 6.014], [8.344, 2.953, 5.212], [8.23, 2.79, 12.558], [5.401, 2.857, 9.78], [7.656, 6.521, 12.106], [0.892, 5.282, 6.885], [4.426, 1.811, 5.973], [4.299, 2.592, 7.396], [5.72, 2.302, 5.124], [7.746, 2.091, 23.389], [0.772, 9.141, 19.64], [2.493, 0.948, 23.808], [1.026, 6.112, 19.084], [4.245, 2.098, 23.388], [8.759, 2.075, 19.511], [0.985, 0.424, 16.343], [2.49, 6.201, 23.816], [0.742, 3.351, 21.81], [9.493, 8.641, 23.758], [6.413, 4.97, 15.875], [1.112, 8.07, 17.85], [4.179, 8.256, 19.754], [5.997, 0.948, 23.812], [8.758, 7.108, 15.61], [4.469, 3.422, 17.923], [10.672, 10.486, 18.219], [7.874, 8.374, 19.688], [9.923, 7.534, 19.481], [0.74, 5.877, 22.002], [4.24, 7.351, 23.386], [2.869, 7.768, 16.62], [9.493, 10.009, 22.279], [9.627, 7.94, 17.3], [7.944, 3.814, 19.766], [2.606, 5.878, 17.674], [10.329, 7.777, 14.349], [9.654, 4.72, 20.112], [9.49, 6.199, 23.819], [0.742, 2.094, 23.389], [5.994, 10.012, 22.283], [6.041, 9.277, 20.065], [5.992, 6.204, 23.815], [2.251, 7.511, 19.956], [7.519, 3.744, 17.814], [2.608, 10.138, 20.002], [7.745, 0.626, 21.991], [5.992, 3.39, 23.763], [9.494, 3.386, 23.771], [2.492, 10.015, 22.28], [2.489, 8.642, 23.752], [0.742, 8.603, 21.799], [7.743, 7.348, 23.388], [0.742, 0.63, 21.993], [9.492, 4.758, 22.296], [7.752, 3.349, 21.81], [5.989, 8.644, 23.758], [4.922, 6.592, 19.202], [4.243, 8.603, 21.8], [2.665, 9.845, 16.273], [5.901, 3.065, 16.57], [6.011, 4.432, 20.198], [1.355, 7.068, 15.264], [8.14, 5.443, 16.749], [1.083, 8.945, 13.222], [7.747, 8.598, 21.802], [4.242, 5.876, 22.003], [4.196, 7.433, 15.233], [4.246, 0.629, 21.996], [5.993, 4.764, 22.294], [2.494, 3.389, 23.763], [9.335, 9.783, 20.25], [8.079, 9.241, 17.857], [2.034, 1.814, 17.392], [0.741, 7.35, 23.385], [4.845, 2.846, 14.806], [4.199, 4.797, 19.291], [9.491, 0.943, 23.809], [7.835, 6.775, 18.254], [7.744, 5.875, 22.002], [2.49, 4.762, 22.292], [4.244, 3.351, 21.806], [2.315, 4.661, 20.054], [0.995, 0.86, 14.357], [9.318, 4.247, 15.552], [7.558, 2.142, 15.709], [1.346, 4.631, 15.734], [10.253, 5.816, 17.478], [5.24, 5.374, 13.87], [9.927, 1.846, 16.358], [5.845, 1.086, 17.318], [5.069, 10.34, 10.48], [0.694, 2.296, 19.604], [3.761, 0.634, 18.018], [3.027, 7.644, 12.883], [8.28, 0.95, 17.75], [10.179, 9.256, 15.795], [5.862, 9.283, 15.704], [4.23, 8.84, 17.858]]}, "run_times": ["melt and quench of 2 cells with the learned potential PET-MAD, 64 runs (161 atoms): 1,931 to 5,747 s each on 4 vCPUs (AMD EPYC, Intel Xeon).", "r²SCAN relaxation in VASP, 128 runs (161 atoms): 1,063 to 5,224 s each on 16 vCPUs (AMD EPYC, Intel Xeon).", "HSE06 single point in VASP, 4 runs (161 atoms): 1,303 to 2,457 s each on 16 vCPUs (AMD EPYC, Intel Xeon)."]}